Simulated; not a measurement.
{"formula": "ScMgGa", "space_group": "P6_3/mmc", "property": "optical response and colour of a metal", "method": {"name": "r²SCAN", "program": "dft", "known_error": "In our tests on 21 metals, its reflectance near 633 nm missed the measured one by 4 percentage points in the median, but by 19 to 28 in copper, TiN and AuAl₂, and in an earlier test by 38 in VN."}, "notes": ["The spectrum is that of independent particles, without local fields or spin–orbit coupling. The free electrons' damping isn't calculated, but taken as 0.1 eV. The transitions between bands are smeared by 0.1 eV, and their lifetimes, which would smooth peaks and dips, are left out.", "A reflectance is a flat surface's at normal incidence, and the colour is that of its mirror reflection in daylight. They and ε are means over polarisations. The film is free-standing and has that mean ε, and the sunlight is AM1.5G. The sphere is far smaller than the wavelength, and a value for a range is a mean over photon energy. The dip is the lowest clear local minimum from 390 to 750 nm, and its place is only rough.", "The lowest plasmon is taken as the first energy at which ε₁ rises through zero with an ε₂ under 2, or under 5 if that zero is sharp. The strongest peak of energy loss can lie far higher. Over 8 eV ε₁ often grazes zero, so the plasmon can be many eV wide, and another zero could have counted. Its energy hasn't been tested against measurement."], "caution": "The crystal's structure or ground state is in some doubt; see the notes after the results.", "values": {"unscreened_plasma_energy_of_free_electrons_eV": 3.33, "least_unscreened_plasma_energy_over_polarisations_eV": 3.02, "polarisation_of_plasmon_and_onset": "across c", "lowest_plasmon_eV": 13.34, "interband_onset_eV": null, "reflectance_percent": {"450 nm": 40, "550 nm": 46, "633 nm": 54, "650 nm": 55}, "permittivity_at_633_nm": {"ε1": -2.4, "ε2": 17}, "dip_in_reflectance": {"wavelength_nm": 470, "reflectance_percent": 39}, "interband_ε2": {"0.5 eV": 41, "0.75 eV": 25, "1 eV": 47, "1.25 eV": 28, "1.5 eV": 22, "2 eV": 16, "3 eV": 14, "5 eV": 6.5}, "plasmonic_quality_−ε1/ε2_at_633_nm": 0.15, "colour_CIELAB": {"L*": 74, "a*": 6, "b*": 7, "C*": 9}, "sunlight_absorbed_by_an_opaque_piece_percent": 46, "daylight_through_a_10_nm_film_percent": 34, "width_of_hyperbolic_range_eV": 0.0, "absorption_of_a_small_sphere_in_water_um2_per_um3": {"400 to 700 nm": 17, "700 to 1350 nm": 5.5}, "mean_interband_ε2_from_800_to_2500_nm": 32}, "structure": {"cell": {"a": 4.573, "c": 6.481}, "sites": [["Sc", "2a", 0, 0, 0], ["Mg", "2c", "1/3", "2/3", 0.25], ["Ga", "2d", "1/3", "2/3", 0.75]], "relaxed_in": "r²SCAN", "starting_structure": "a calculated one from the Alexandria database"}, "ground_state": {"method": "r²SCAN", "program": "dft", "energy_above_hull_meV_per_atom": 54, "magnetic_order": "none"}, "notes_on_the_results": {"notes": ["The free electrons' plasma energy is 3.33 eV (3.5 across c and 3.0 along c). The plasmon is given for light polarised across c, where the crystal conducts best. That polarisation's ε₁ first rises through zero at 0.71 eV, but with an ε₂ of 27 that is too damped to count as a plasmon. The lowest zero that is sharp, or has little loss, is the plasmon at 13.34 eV.", "Up to 8 eV, the mean ε₂ of the transitions between bands has local peaks of 47 at 1.0 eV, 19 at 4.3 eV and 5.2 at 6.3 eV. For light polarised across c, the ε₂ of the transitions between bands is already over 1 at 0.3 eV, the lowest energy that is looked at, so no onset is given. A clear window, in which it stays under 1 just above the plasmon, is looked for only where the plasmon lies under 5 eV.", "Between 0.5 and 5 eV, a small sphere of it in water absorbs with its most prominent peak at 3.90 eV, where its cross-section for each volume is 29 μm² per μm³ and ε is −0.68 + 14i for the polarisation that absorbs most. By 5 eV that cross-section has risen further, to 58. The sphere's plasmon needs ε₁ near −3.5 and a small ε₂.", "From 1.34 eV to 1.86 eV, ε₁ is negative for one polarisation and positive for another, and that is the widest of several such stretches. But to count as hyperbolic it has to be larger in size than ε₂ in both, and no such range is 0.05 eV wide. Within that stretch it comes nearest at 1.53 eV, where ε is 3.4 + 21i across c and −13 + 25i along c.", "The remaining notes are on the crystal's structure and ground state.", "The crystal lies 54 meV per atom above another structure of this formula, one from OQMD in space group P6_3/mmc too but with its atoms arranged differently."]}, "run_times": {"this_property": ["r²SCAN single point with independent-particle optics (6 atoms, 700 k-points, 80 bands, k·p interpolation between the k-points): 43 s on 4 vCPUs (AMD EPYC)."]}}